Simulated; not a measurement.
{"formula": "MgV2Pd9", "space_group": "P4/mmm", "property": "orbital make-up of the electronic states", "method": {"name": "r²SCAN, with Löwdin's projections of the states", "program": "our DFT code", "known_error": "In our tests on 61 crystals, our DFT code and VASP agreed within 0.05 eV on a centre and 1 point on a share nine times in ten, but another choice of orbitals often changes a share by 10 to 60% of itself, and typically moves a centre by 0.1 eV, or by 0.3 for an early metal's d and 0.7 for a metal's p."}, "notes": ["Our DFT code projects the states on free atoms' orbitals, made orthogonal by Löwdin's method, and our own script averages over energy, so counts and shares are approximate.", "A shell's centre is the mean energy of the middle 80% of its filled states, over all its element's atoms, and its marks are the means around their 10% and 90% points. Its count includes its share of the bonds, so a formally empty shell has one too.", "Energies are from the Fermi level, and states are counted down to −12 eV, or −17 for V 3d. A shell may have gaps between its marks, so its centre is a mean and needn't be a level. Weight in a distant band can pull a mark far out, and the centre too.", "Densities of states are of both spins, and are converged to about 5%, except beside narrow peaks and in dips. Those at the Fermi level are averaged over about 0.1 eV, so beside a steep edge they take in its tail.", "The rest of the states lies in shells that aren't named, such as most elements' outer s, or in no orbital, as between the atoms. Most metals' empty p shells aren't projected on, so their neighbours' counts and shares take in part of that weight.", "The remaining notes are on the crystal's structure and ground state.", "r²SCAN can give a metal moments that are too large, or that the real one lacks, and can choose the wrong order."], "values": {"filled_shells": {"V 3d": {"electrons_per_atom": 3.7, "centre_eV": -2.04, "lower_mark_eV": -4.7, "upper_mark_eV": -0.2}, "Pd 4d": {"electrons_per_atom": 9.3, "centre_eV": -2.94, "lower_mark_eV": -4.8, "upper_mark_eV": -0.9}}, "states_at_the_fermi_level_per_eV_per_atom": 0.8, "mean_states_per_eV_per_atom_in_ranges_from_the_fermi_level": {"−1.5 to 0 eV": 1.1, "−0.3 to 0 eV": 1.07, "0 to 0.3 eV": 0.62, "0 to 1.5 eV": 0.62}, "shares_at_the_fermi_level_percent": {"Pd 4d": 55, "V 3d": 34, "the rest": 12}, "states_at_the_fermi_level_per_eV_per_atom_of_its_element": {"V 3d": 1.62, "Pd 4d": 0.59}}, "structure": {"cell": {"a": 3.876, "c": 11.778}, "sites": [["Mg", "1a", 0, 0, 0], ["V", "2g", 0, 0, 0.3294], ["Pd", "1c", 0.5, 0.5, 0], ["Pd", "2e", 0, 0.5, 0.5], ["Pd", "2h", 0.5, 0.5, 0.337], ["Pd", "4i", 0, 0.5, 0.1739]], "relaxed_in": "r²SCAN", "starting_structure": "a calculated one from the Alexandria database"}, "ground_state": {"method": "r²SCAN", "program": "our DFT code", "energy_above_hull_meV_per_atom": 2, "magnetic_order": "antiferromagnetic"}, "notes_on_the_results": {"notes": ["Within 1.5 eV of the Fermi level the density of states, per eV and atom and averaged over about 0.1 eV, is highest (1.54) at the lower end of that range. Within 1.5 eV of the Fermi level it is lowest (0.50) at +0.60 eV."]}, "run_times": {"this_property": ["Our DFT code, r²SCAN single point with density of states (24 atoms, 7×7×7 k-mesh, 12×12×12 k-mesh for the density of states, spin-polarised): 4.1 min on 16 vCPUs (AMD EPYC)."]}}